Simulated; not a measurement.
{"formula": "RbNaPbO3", "space_group": "C2/c", "property": "spin–orbit splittings at the band edges", "method": {"name": "r²SCAN with spin–orbit coupling", "program": "dft", "known_error": "In our tests on 11 semiconductors with no atom heavier than tellurium, r²SCAN's split-off energies were typically 5% under the measured ones (in Carrier and Wei, arXiv:cond-mat/0403409), while its gaps are usually too narrow, and its spin splittings have had only one test against measurement (Sakano et al., arXiv:1205.3005)."}, "notes": ["The bands, and so the gap, were made self-consistent with spin–orbit coupling, with no atom moved.", "The crystal has an inversion, which with time reversal keeps every level twofold, so no band's spins are split.", "Coordinates of k are in the reciprocal axes of the conventional cell.", "The remaining notes are on the crystal's structure and ground state.", "The gap in r²SCAN is typically 20 to 30% too narrow, by our tests."], "values": {"r²SCAN_gap_without_the_coupling_eV": 1.6, "r²SCAN_gap_with_the_coupling_eV": 1.61, "valence_top_at": "near k = (0, 0.5, 0)", "conduction_bottom_at": "Γ", "valence_spin_splitting_meV": 0, "valence_spin_splitting_coefficient_α_eV_Å": 0, "conduction_spin_splitting_meV": 0, "conduction_spin_splitting_coefficient_α_eV_Å": 0}, "structure": {"cell": {"a": 6.027, "b": 11.792, "c": 5.923, "beta": 99.94}, "sites": [["Rb", "4e", 0, 0.2412, 0.25], ["Na", "4e", 0, 0.9266, 0.25], ["Pb", "4e", 0, 0.5624, 0.25], ["O", "4e", 0, 0.7343, 0.25], ["O", "8f", 0.2283, 0.467, 0.495]], "relaxed_in": "r²SCAN", "starting_structure": "a calculated one, made by putting other elements into a structure from the Materials Project or the Crystallography Open Database and relaxing it with the learned potential PET-OMat"}, "ground_state": {"method": "r²SCAN", "program": "dft", "energy_above_hull_meV_per_atom": 31, "magnetic_order": "none"}, "notes_on_the_results": {"notes": ["Without the coupling, neither edge is a threefold level that lies clear of the other bands, so no split-off energy is given."]}, "run_times": {"this_property": ["r²SCAN+SOC single point with band energies (12 atoms, 45 k-points, with a search for the band edges over many further k-points): 8 s on 16 vCPUs (AMD EPYC)."]}}